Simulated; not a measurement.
{"step": "MoCl5* → MoCl4* + Cl*", "covered_by": "B*, 26 in the cell, or 23.2 a nm²", "face": "Mo(110)", "about": "Part of a network of reactions for the thermal atomic layer deposition of Mo on itself. The slab was cut from the crystal at rev-vdW-DF2's lattice (a = 3.149 Å), and is 6.7 Å thick, with its lowest 50% of atoms held. In rev-vdW-DF2's tests of this slab with Cl, CO and an adatom, a finer k-mesh than the energies' moved an energy of adsorption by up to 0.03 eV (1.5%), a wider cell (where the site was the same) by 0.02 eV (0.8%), and more held layers by 0.02 eV (0.9%), where the percentages are of those energies' mean size. ", "method": "Plane-wave PAW DFT in our DFT code. rev-vdW-DF2 made the structures and vibrations, from starts that learned potentials proposed, and r²SCAN+rVV10, optB88-vdW and RPBE are single points on those structures. optB88-vdW is close kin to rev-vdW-DF2, so their agreement shows little. RPBE has no dispersion, so it binds large fragments too weakly, to the slab and to each other. A star marks what is adsorbed. Energies are electronic, with no zero-point energy unless they say so. PET-MAD ran with D3 dispersion. The slab is Mo64, with its lowest 32 atoms held, in a cell of 1.12 nm² by 27.5 Å, with a dipole correction. Its k-mesh is 2×2 shifted for structures and 3×3 for energies, which are extrapolated from a Gaussian smearing of 0.2 eV. Each energy had a search for lower electronic states. rev-vdW-DF2's also tested for a magnet, and the other methods have spin only where it found one. In a bond or a structure the slab's atoms are marked (s) and the layer's (l), and z is from the slab's highest atom under the layer alone. Atoms count as bonded within 1.22 times the sum of their covalent radii plus 0.1 Å, and hollows of different stacking aren't told apart. Wavenumbers are with the slab held still, so by the reduced mass the stretch of a bond to one of its atoms is too low, by up to about half where that atom is much the lighter. The layer is held still too, so the stretch of a heavy atom's bond to one of its light atoms can be several times too low. The layer serves as the surface. Its atoms stay near their places in the lowest arrangement found in which all touch the slab, and none of the slab's moves by over about 1.8 Å. Each energy is taken against that layer alone. Whatever the equation names is added to the whole layer. Whether such a layer would form, or last at a process's temperature, isn't tested here. Each reactant and product is at its lowest found, in a cell of its own with the whole layer. But MoCl5* was sought by landing the free molecule, so a lower form may lie behind a barrier. A path may pass through such a form, and the values still count from the given one.", "the_layer_alone_in_rev-vdW-DF2": {"copies_by_their_bonds": {"B to 3 Mo": 22, "B to 4 Mo": 4}, "contacts_of_bonding_length_between_copies": {"B–B": 40}}, "search": "The learned potential PET-MAD began 18 scans and 40 guesses with the bonds half made, and refined the lowest. DFT tried 3 of its lowest paths, and a lower one may exist. Moves between sites are taken to be faster than the step.", "known_errors": ["Against 15 barriers of small molecules on Ru, Rh, Ir and NiAl, derived from measurements (three are those of functionals that match molecular beams, one of them RPBE), the mean absolute error was 0.41 eV (46% of the mean size) in rev-vdW-DF2, 0.50 (55%) in r²SCAN+rVV10, 0.35 (39%) in optB88-vdW and 0.16 (18%) in RPBE. On average rev-vdW-DF2 put the 7 from the gas 0.56 eV (77%) too low, the 5 splittings on the surface 0.29 eV (31%) too low and the 3 recombinations 0.28 eV (22%) too high. In rev-vdW-DF2, 29 differences between them of over 0.2 eV (0.87 on average) were 58% off, and 86% had the right sign. So rev-vdW-DF2 missed our pass mark (0.2 eV and 25%, with differences under 50% off and 85% right in sign). RPBE met it. Trends between faces are barely tested. No measured case had a halogen, a precursor or a large ligand, or was on Mo or a silicide.", "In all 26 whole reactions that were checked against tabulated enthalpies (of metal halides, carbonyls and RuO₄), all four methods put the way from the gaseous precursor to the film too far uphill, by a mean 1.6 to 1.9 eV a molecule (47% to 57% of the mean size). Their spread doesn't show this error, and how it's shared among the steps is unknown.", "That check is of clean faces. Among spectators only two values were checked, water's binding among O on Ru and CO's barrier to burning among O on Rh (with 0.44 of a layer, against the measured 0.5), and the mean absolute error was 0.18 eV (20% of the mean size) in rev-vdW-DF2, 0.33 (37%) in r²SCAN+rVV10, 0.18 (21%) in optB88-vdW and 0.27 (30%) in RPBE. These are too few for a pass.", "A lower arrangement may exist. A fragment that is no step's reactant has seldom had such a start.", "Of 161 random states and tops on covered faces, a search twice as long from another seed found one lower by over 0.1 eV for 29 (18%), by 1.12 eV at most, and only a higher one for 25. It found one for 1 of the 2 that had none.", "In 14 random cases with no spin in the narrower cells, VASP's r²SCAN+rVV10 gave the saddles' heights over their two ends within 0.008 eV of this program's on average (1.0% of their mean size), and 0.04 eV at worst."], "outcome": "The top is a saddle that was converged on DFT's forces, with a negative curvature along its mode. DFT relaxations from its two sides gave the structures before and after it. Those could stop at 0.05 eV/Å, so either may be a shelf and no true minimum. The saddle's mode hardly changes the reacting Mo–Cl distance, so it's mainly another motion, such as a turn, a slide or an approach to the slab.", "top_above_the_reactants_eV": {"covered": {"rev-vdW-DF2": 0.21, "r²SCAN+rVV10": 0.27, "optB88-vdW": 0.24, "RPBE": 0.49, "range": "0.28 eV, 93% of their mean size (0.06 eV without RPBE)"}}, "top_above_the_free_molecule_eV": {"covered": {"rev-vdW-DF2": -1.1, "r²SCAN+rVV10": -1.28, "optB88-vdW": -1.16, "RPBE": 0.17, "range": "1.45 eV, 156% of their mean size (0.18 eV without RPBE)", "signs": "differ, but only by RPBE's"}}, "top_above_the_products_eV": {"covered": {"rev-vdW-DF2": 3.6, "r²SCAN+rVV10": 3.48, "optB88-vdW": 3.3, "RPBE": 2.98, "range": "0.62 eV, 19% of their mean size (0.30 eV without RPBE)"}}, "reaction_energy_eV": {"covered": {"rev-vdW-DF2": -3.39, "r²SCAN+rVV10": -3.21, "optB88-vdW": -3.07, "RPBE": -2.49, "range": "0.90 eV, 30% of their mean size (0.32 eV without RPBE)", "signs": "agree"}, "clean": {"rev-vdW-DF2": -1.35, "r²SCAN+rVV10": -1.32, "optB88-vdW": -1.41, "RPBE": -1.34}}, "rates": {"about": "By transition-state theory, at kT/h over the highest in free energy of the top and the two sides, with no tunnelling, diffusion or count of equivalent paths. Where two fragments meet, a constant is per site, and is to be multiplied by both coverages. The adsorbate's atoms vibrate harmonically on a rigid slab, with imaginary modes and those under 50 cm⁻¹ raised to that, which understates the entropy of what is loosely bound. They leave out the layer's own vibrations and the entropy of its arrangements.", "°C": [200, 300, 400], "forward": {"rev-vdW-DF2_zero_point_change_to_the_top_eV": -0.01, "rev-vdW-DF2_prefactor_over_the_top_at_300_°C_per_s": "1.1e+12", "log10_rate_constant_per_s": {"rev-vdW-DF2": [9.9, 10.2, 10.5], "r²SCAN+rVV10": [9.2, 9.7, 10.1], "optB88-vdW": [9.6, 10.0, 10.3], "RPBE": [6.9, 7.8, 8.4], "range": [3.0, 2.4, 2.1], "range_without_RPBE": [0.7, 0.5, 0.4]}}, "backward": {"rev-vdW-DF2_zero_point_change_to_the_top_eV": -0.03, "rev-vdW-DF2_prefactor_over_the_top_at_300_°C_per_s": "7.5e+13", "log10_rate_constant_per_s": {"rev-vdW-DF2": [-24.3, -17.6, -12.9], "r²SCAN+rVV10": [-22.9, -16.5, -11.9], "optB88-vdW": [-21.1, -14.9, -10.6], "RPBE": [-17.6, -12.1, -8.2], "range": [6.7, 5.5, 4.7], "range_without_RPBE": [3.2, 2.7, 2.3]}}, "from_the_gas": {"about": "Of an ideal gas that is trapped at every collision, and then either leaves or takes this step, on 15 sites a nm².", "collisions_per_site_and_s_at_10_Pa": [4900.0, 4400.0, 4100.0], "log10_chance_per_collision": {"rev-vdW-DF2": [0.0, 0.0, 0.0], "r²SCAN+rVV10": [0.0, 0.0, 0.0], "optB88-vdW": [0.0, 0.0, 0.0], "RPBE": [-7.7, -7.1, -6.8], "range": [7.7, 7.1, 6.8], "range_without_RPBE": [0.0, 0.0, 0.0]}}}, "in_rev-vdW-DF2": {"apart": {"MoCl5*": "Cl to 1 B", "MoCl4*": "Mo to 6 B and 1 Mo; Cl to 1 B (×2)", "Cl*": "Cl to 1 B"}, "along_the_path": {"before": {"eV_against_the_top_on_the_structures_mesh": -0.2, "parting_Mo1–Cl2_Å": 2.24, "bonded": "Cl to 1 B"}, "top": {"eV_against_the_top_on_the_structures_mesh": 0.0, "parting_Mo1–Cl2_Å": 2.28, "bonded": "Cl to 1 B"}, "after": {"eV_against_the_top_on_the_structures_mesh": -3.87, "parting_Mo1–Cl2_Å": 3.85, "bonded": "Mo to 6 B and 1 Mo; Cl to 1 B (×4)"}}, "at_the_top": {"bonds_to_the_slab_Å": {"Cl5–B(l)": [1.86]}, "own_bonds_Å": {"Mo1–Cl2": 2.28, "Mo1–Cl3": 2.27, "Mo1–Cl4": 2.27, "Mo1–Cl5": 2.67, "Mo1–Cl6": 2.23}, "bader_charge_e": -0.45, "bader_charges_e": {"Mo1": 1.76, "Cl2": -0.42, "Cl3": -0.41, "Cl4": -0.42, "Cl5": -0.6, "Cl6": -0.37}, "work_function_eV": {"the_layer_alone": 5.95, "with_it": 5.92}, "moment_of_the_cell_μB": 1.6, "wavenumbers_cm-1": "36i 20 33 38 55 77 103 108 118 136 147 166 193 316 327 376 378 405", "structure_Å": "Mo1 0.00 0.00 4.80; Cl2 1.97 1.04 4.30; Cl3 -0.70 1.77 6.03; Cl4 -2.12 -0.62 4.29; Cl5 0.77 -2.01 3.22; Cl6 0.57 -1.40 6.44; B(l) 0.21 -1.54 1.51"}}, "notes": ["MoCl5* is bound differently on the clean face (Mo to 4 Mo; Cl to 3 Mo (×4)), so the two faces' values are of unlike states.", "MoCl5* is taken as it lands from the gas, with no full bond from its Mo to the slab. A form with one may be much lower, and may be the one in which it lands on another face.", "The clean face's top is no saddle.", "Past the top further bonds part, to give MoCl2* + 3 Cl*, so the path doesn't end at the equation's products.", "The two faces' tops are bound in unlike ways, so their difference includes a change of path.", "Where a top lies below the reactants or the products, the barrier is only the rise to the higher of those."], "doubts": ["Some of these results are doubtful; see the notes after them."], "notes_on_the_results": {"doubts": ["In rev-vdW-DF2 2 of 4 starts of MoCl5* on the clean face didn't stay as they were. The lowest of those became MoCl* + 4 Cl*, 1.61 eV below the given state, which may be short-lived.", "On PET-MAD 62 of 64 starts of MoCl5* on the clean face broke up, so it may split as it lands. Its state is only the lowest that stayed whole.", "In rev-vdW-DF2 1 of 2 starts of MoCl4* didn't stay as they were. The lowest of those became MoCl3* + Cl*, 1.50 eV above the given state, which may be short-lived.", "In rev-vdW-DF2 4 of 5 starts of MoCl4* on the clean face didn't stay as they were. The lowest of those became MoCl2* + 2 Cl*, 0.98 eV below the given state, which may be short-lived.", "On PET-MAD 63 of 64 starts of MoCl4* on the clean face broke up, so it may split as it lands. Its state is only the lowest that stayed whole."]}, "run_times": ["a search for a fragment's layers with the learned potential PET-MAD (90 atoms): 1,291 s on 16 vCPUs (AMD EPYC).", "anneals by molecular dynamics, and relaxations with a learned potential, and not DFT (90 atoms): 108 s on one shared H100.", "relaxations with a learned potential, and not DFT (90 atoms): 1 s on one shared H100.", "rev-vdW-DF2 relaxation of a slab in our DFT code, 5 runs (90 atoms): 45 to 84 s each on 16 vCPUs (AMD EPYC).", "rev-vdW-DF2 single point on a slab in our DFT code, with a search for lower electronic states, 4 runs (90 to 96 atoms): 60 to 1,739 s each on 16 vCPUs (AMD EPYC, Intel Xeon).", "a search for a fragment's poses with the learned potential PET-MAD (96 atoms): 544 s on 16 vCPUs (AMD EPYC).", "a search for a step's saddles with the learned potential PET-MAD (96 atoms): 1,765 s on 16 vCPUs (Intel Xeon).", "rev-vdW-DF2 search for a saddle and its ends in our DFT code, with the learned potential PET-MAD choosing the steps (96 atoms): 6,704 s on 16 vCPUs (AMD EPYC).", "r²SCAN+rVV10 single point on a slab in our DFT code, with a search for lower electronic states, 2 runs (90 to 96 atoms): 189 to 658 s each on 16 vCPUs (AMD EPYC).", "optB88-vdW single point on a slab in our DFT code, with a search for lower electronic states, 2 runs (90 to 96 atoms): 83 to 541 s each on 16 vCPUs (AMD EPYC, Intel Xeon).", "RPBE single point on a slab in our DFT code, with a search for lower electronic states, 2 runs (90 to 96 atoms): 106 to 314 s each on 16 vCPUs (AMD EPYC, Intel Xeon).", "rev-vdW-DF2 force constants of an adsorbate by finite differences in our DFT code (96 atoms): 1,888 s on 16 vCPUs (Intel Xeon)."]}